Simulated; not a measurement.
{"formula": "PbHoCuSe3", "space_group": "Pnma", "property": "electric field gradients and quadrupole couplings", "method": {"name": "r²SCAN", "program": "our DFT code", "known_error": "In our tests on 74 crystals, 83 quadrupole couplings of various elements lay typically 10% from the measured ones, and within 25% four times in five, though small ones can be far off."}, "notes": ["The gradients are for atoms at rest. Vzz is the tensor's principal value of largest size. A coupling is the size of eQVzz/h, for the isotope's tabulated quadrupole moment Q (Stone, IAEA, INDC(NDS)-0833, 2021). A site's number counts its element's sites in the structure's order.", "Spin–orbit coupling is left out, which can move the gradients at and beside Pb. In our tests it moved some heavy elements' by next to nothing, and Bi's in Bi₂Se₃ by over half.", "We haven't compared a gradient at Pb with measurement, so the known error doesn't cover it.", "Any hyperfine field from the 4f moments of Ho is left out.", "The remaining notes are on the crystal's structure and ground state.", "Ho is calculated as trivalent, with its 4f electrons held in the core, so their moment and levels are left out. Its PAW file is pslibrary's, regenerated with an added f projector that was set by agreement with VASP.", "r²SCAN puts Cu's and Ag's filled d levels too high, so such a compound's gap is typically 0.6 to 1.1 eV too narrow, and can close.", "With spin–orbit coupling a gap in r²SCAN is usually too narrow, so it needn't be nearer the real one than the gap without.", "The ground state's values with spin–orbit coupling are our DFT code's without it, plus the changes that VASP finds in r²SCAN, since our DFT code can't add it with our PAW files that hold 4f electrons in the core."], "caution": "The crystal's structure or ground state is in some doubt; see the notes after the results.", "structure": {"cell": {"a": 10.564, "b": 4.041, "c": 13.549}, "sites": [["Pb", "4c", 0.2231, 0.25, 0.0042], ["Ho", "4c", 0.4799, 0.25, 0.2432], ["Cu", "4c", 0.2638, 0.25, 0.7212], ["Se", "4c", 0.0873, 0.25, 0.6073], ["Se", "4c", 0.2336, 0.25, 0.329], ["Se", "4c", 0.4534, 0.25, 0.6158]], "relaxed_in": "r²SCAN", "starting_structure": "a calculated one from the Materials Project"}, "values": {"sites": {"Pb": {"Vzz_1e21_V_per_m2": -6.22, "asymmetry": 0.1}, "Ho": {"Vzz_1e21_V_per_m2": null}, "Cu": {"Vzz_1e21_V_per_m2": -1.34, "asymmetry": 0.28, "Vzz_axis": "towards a neighbouring Se", "isotope": "63Cu", "quadrupole_coupling_size_MHz": 7.13, "highest_NQR_line_MHz": 3.61}, "Se1": {"Vzz_1e21_V_per_m2": 5.45, "asymmetry": 0.39}, "Se2": {"Vzz_1e21_V_per_m2": -11.9, "asymmetry": 0.25}, "Se3": {"Vzz_1e21_V_per_m2": 6.35, "asymmetry": 0.29}}}, "ground_state": {"method": "r²SCAN", "program": "our DFT code", "energy_above_hull_meV_per_atom": 0, "magnetic_order_without_4f_moments": "none"}, "notes_on_the_results": {"notes": ["In 10²¹ V/m², Vzz comes out as +1.53 (asymmetry 0.19) at Ho. That isn't given as a value, since the 4f electrons are frozen as a round shell, which leaves out their own gradient.", "By Löwdin's projections, Cu's d orbitals hold 9.79 electrons, and dxy + dx²−y² − (dxz + dyz)/2 − dz² is +0.01, with z along the axis of Vzz. These counts move charge from anions to cations, so they compare only between sites with like neighbours, and to about 0.03 electron. A positive imbalance makes Vzz more positive, but uneven p orbitals, which aren't counted, often outweigh it.", "The remaining notes are on the crystal's structure and ground state.", "The ground state's band edges weren't searched for again with spin–orbit coupling, so its gap with that may be too wide."]}, "run_times": {"this_property": ["Our DFT code, r²SCAN single point with electric field gradients (24 atoms, 72 k-points): 21 s on 16 vCPUs (AMD EPYC).", "Our DFT code, r²SCAN single point (24 atoms, 72 k-points): 31 s on 16 vCPUs (AMD EPYC).", "Together these used 14 vCPU-minutes."]}}